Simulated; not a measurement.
{"material": "amorphous BeO on GaAs", "family": "amorphous insulators on silicon, germanium and other cubic channels", "design": {"channel": "GaAs", "host": "Be", "guest": null, "share": 0.5, "nitrogen": 0}, "what": "one periodic stack of amorphous BeO and GaAs(001), with two interfaces", "formula": "Be96Ga48As40O108", "method": "A stack is periodic, with two abrupt interfaces on GaAs(001), and has no native oxide, interlayer, hydrogen or fixed charge. Both of the channel's faces end in Ga. The insulator has just enough extra anions to take the electrons of the faces' cut bonds. The insulator was melted and quenched between the faces by the learned potential PET-MAD, with every mass set to 25 u, under restraints that keep the channel whole, its back bonds free of anions, the anions apart and the film unpolarised. Then r²SCAN relaxed it for up to about eight steps at one k-point, with the channel's inner planes held, and lined up the two sides by the potentials at their atoms. The insulator's edges are medians over 6 cells of the glass alone, which PET-MAD quenched and r²SCAN relaxed. They are from PBE0 with 1/ε∞ of exact exchange, in one snapshot of PET-MAD's zero-point and 300 K vibrations. The channel's edges are HSE06's at r²SCAN's lattice, with the valence edge raised as spin–orbit coupling raises r²SCAN's. The code is our DFT code, but for the channel's lattice and spin–orbit shift and the glass's ε∞, which are VASP's.", "check_against_measurements": {"summary": "This method failed its check, against internal photoemission from one group on 12 channels and photoemission from seven groups on silicon. Between channels, a change in the insulator's conduction edge over the channel's valence edge was 0.68 eV off (root mean square), where 0.5 was allowed and predicting no change gives 0.70. A change of insulator was 0.69 eV off for electrons, against 0.64, and 0.87 for holes, against 0.92. Without silica, both were about twice as far off as predicting no change. Against internal photoemission, the conduction edges of insulators other than silica lay 0.5 eV too low on silicon, on average, and 0.5 eV too high on germanium. Barriers for holes were 0.7 eV too high on average, and Al₂O₃'s and HfO₂'s on silicon 0.9 to 2.3 eV too high. Nine of the alloy channels weren't compared, SiGe among them. The channel's gap, which the barrier for electrons subtracts, is unchecked, as are the density, the permittivity and the bonds.", "properties": {}}, "caveats": ["The potential feels no long-range field, and it sets where the ions near the interface end up, and so the interface's dipole. Melting eight pairs again in r²SCAN moved their mean barriers by up to 0.7 eV, and the standard errors leave that out.", "A stack has a gap if r²SCAN gives it over 0.3 eV at its one k-point. The others are averaged in, and the mean is unsound if they are the majority.", "By our own rule, a cell is partly crystallised if its cations' strongest Bragg peak is over half a perfect crystal's. Glassy ones have 0.15 to 0.4 of it, and some lie between.", "The hybrid's gaps of these glasses can miss those of real films by about 2 eV either way. Silica's is 9.9 eV against a measured 8.9 (Afanas'ev and Stesmans, 2000)."], "this_stack": {"electron_barrier_ev": 3.427, "hole_barrier_ev": 3.676, "r2scan_gap_at_one_k_point_ev": 1.909}, "mean_of_all_stacks": {"electron_barrier_ev": 3.435, "hole_barrier_ev": 3.668, "percent_with_a_gap": 100.0}, "partly_crystallised": false, "strongest_bragg_peak_of_the_cations": 0.132, "mean_atom_of_the_channel_faces": {"bonds_to_insulator_anions": 2.0, "bonds_to_insulator_cations": 0.125, "bonds_along_the_face": 0.0, "share_with_under_four_bonds": 0.0}, "largest_force_left_ev_angstrom": 0.09, "quench_ps": 14.7, "structure_from_learned_potential": {"lattice_angstrom": [[11.336, 0.0, 0.0], [0.0, 11.336, 0.0], [0.0, 0.0, 30.514]], "sites_fractional": [["Ga", 0.0191, 0.0245, 0.4555], ["Ga", 0.2353, 0.2403, 0.4576], ["Ga", 0.0509, 0.5366, 0.4575], ["Ga", 0.2639, 0.7698, 0.4572], ["Ga", 0.5308, 0.0169, 0.4738], ["Ga", 0.7181, 0.2433, 0.4692], ["Ga", 0.5247, 0.5048, 0.4674], ["Ga", 0.7537, 0.7283, 0.4667], ["As", 0.1279, 0.3773, 0.4125], ["As", 0.3856, 0.1199, 0.4218], ["As", 0.1285, 0.8828, 0.4126], ["As", 0.3888, 0.625, 0.4204], ["As", 0.6205, 0.3702, 0.4162], ["As", 0.8659, 0.1356, 0.4206], ["As", 0.6315, 0.8726, 0.4244], ["As", 0.8852, 0.6239, 0.4176], ["Ga", 0.9952, 0.2518, 0.3708], ["Ga", 0.2578, 0.006, 0.3707], ["Ga", 0.002, 0.7529, 0.3701], ["Ga", 0.2594, 0.5047, 0.3712], ["Ga", 0.4966, 0.2468, 0.3712], ["Ga", 0.7508, 0.9996, 0.3737], ["Ga", 0.5061, 0.753, 0.3732], ["Ga", 0.7526, 0.4978, 0.3721], ["As", 0.125, 0.125, 0.3251], ["As", 0.375, 0.375, 0.3251], ["As", 0.125, 0.625, 0.3251], ["As", 0.375, 0.875, 0.3251], ["As", 0.625, 0.125, 0.3251], ["As", 0.875, 0.375, 0.3251], ["As", 0.625, 0.625, 0.3251], ["As", 0.875, 0.875, 0.3251], ["Ga", 0.0, 0.0, 0.2786], ["Ga", 0.25, 0.25, 0.2786], ["Ga", 0.0, 0.5, 0.2786], ["Ga", 0.25, 0.75, 0.2786], ["Ga", 0.5, 0.0, 0.2786], ["Ga", 0.75, 0.25, 0.2786], ["Ga", 0.5, 0.5, 0.2786], ["Ga", 0.75, 0.75, 0.2786], ["As", 0.125, 0.375, 0.2322], ["As", 0.375, 0.125, 0.2322], ["As", 0.125, 0.875, 0.2322], ["As", 0.375, 0.625, 0.2322], ["As", 0.625, 0.375, 0.2322], ["As", 0.875, 0.125, 0.2322], ["As", 0.625, 0.875, 0.2322], ["As", 0.875, 0.625, 0.2322], ["Ga", 0.0, 0.25, 0.1858], ["Ga", 0.25, 0.0, 0.1858], ["Ga", 0.0, 0.75, 0.1858], ["Ga", 0.25, 0.5, 0.1858], ["Ga", 0.5, 0.25, 0.1858], ["Ga", 0.75, 0.0, 0.1858], ["Ga", 0.5, 0.75, 0.1858], ["Ga", 0.75, 0.5, 0.1858], ["As", 0.125, 0.125, 0.1393], ["As", 0.375, 0.375, 0.1393], ["As", 0.125, 0.625, 0.1393], ["As", 0.375, 0.875, 0.1393], ["As", 0.625, 0.125, 0.1393], ["As", 0.875, 0.375, 0.1393], ["As", 0.625, 0.625, 0.1393], ["As", 0.875, 0.875, 0.1393], ["Ga", 0.0028, 0.0027, 0.0922], ["Ga", 0.2522, 0.2485, 0.0942], ["Ga", 0.0018, 0.5017, 0.0902], ["Ga", 0.2433, 0.7543, 0.0924], ["Ga", 0.5007, 0.0029, 0.0928], ["Ga", 0.7496, 0.2532, 0.0918], ["Ga", 0.5014, 0.4958, 0.0936], ["Ga", 0.7537, 0.7501, 0.093], ["As", 0.1407, 0.377, 0.0468], ["As", 0.375, 0.1288, 0.0452], ["As", 0.1271, 0.8832, 0.0436], ["As", 0.3705, 0.6212, 0.0502], ["As", 0.6271, 0.3809, 0.0438], ["As", 0.885, 0.1369, 0.0468], ["As", 0.6369, 0.8873, 0.0483], ["As", 0.877, 0.6363, 0.042], ["Ga", 0.0314, 0.2423, 0.9997], ["Ga", 0.2406, 0.0209, 0.9954], ["Ga", 0.9782, 0.7916, 0.995], ["Ga", 0.2791, 0.4865, 0.9972], ["Ga", 0.4803, 0.2721, 0.9997], ["Ga", 0.7776, 0.0018, 0.0003], ["Ga", 0.5164, 0.7374, 0.0153], ["Ga", 0.7273, 0.5343, 0.9975], ["Be", 0.2368, 0.7888, 0.8574], ["O", 0.2477, 0.9296, 0.858], ["Be", 0.071, 0.555, 0.6466], ["Be", 0.2692, 0.4371, 0.695], ["O", 0.5652, 0.9539, 0.841], ["O", 0.5586, 0.1009, 0.688], ["O", 0.7485, 0.2679, 0.8982], ["Be", 0.2797, 0.4133, 0.7869], ["Be", 0.9106, 0.9727, 0.9207], ["Be", 0.4344, 0.8521, 0.6264], ["Be", 0.6422, 0.2033, 0.6963], ["Be", 0.9981, 0.917, 0.6187], ["Be", 0.8267, 0.5079, 0.5932], ["O", 0.8418, 0.3989, 0.7161], ["O", 0.5103, 0.9756, 0.5329], ["O", 0.3146, 0.7243, 0.7409], ["O", 0.6707, 0.3998, 0.8345], ["Be", 0.6665, 0.8837, 0.5922], ["O", 0.1638, 0.104, 0.8934], ["O", 0.772, 0.3599, 0.5078], ["O", 0.3371, 0.8519, 0.4985], ["Be", 0.3961, 0.9004, 0.5381], ["Be", 0.0057, 0.7098, 0.5928], ["O", 0.1192, 0.4795, 0.6837], ["Be", 0.6161, 0.7145, 0.8519], ["O", 0.3938, 0.7746, 0.6635], ["O", 0.1363, 0.7058, 0.5662], ["O", 0.8723, 0.9002, 0.9691], ["O", 0.3838, 0.5328, 0.6852], ["O", 0.6557, 0.1705, 0.8219], ["O", 0.4165, 0.338, 0.8881], ["O", 0.6336, 0.1312, 0.5003], ["Be", 0.5556, 0.0492, 0.6417], ["O", 0.0705, 0.2231, 0.831], ["O", 0.5085, 0.2005, 0.9451], ["Be", 0.8189, 0.83, 0.868], ["O", 0.4854, 0.5655, 0.7548], ["Be", 0.1757, 0.7857, 0.7372], ["O", 0.3373, 0.1, 0.6283], ["Be", 0.8385, 0.5255, 0.6906], ["O", 0.7239, 0.2644, 0.66], ["Be", 0.8185, 0.0841, 0.593], ["O", 0.1105, 0.7469, 0.8652], ["O", 0.5439, 0.9716, 0.9295], ["Be", 0.1411, 0.2256, 0.872], ["Be", 0.9364, 0.1365, 0.7543], ["Be", 0.4363, 0.2094, 0.9], ["Be", 0.1902, 0.4091, 0.5323], ["O", 0.2521, 0.4939, 0.746], ["Be", 0.6392, 0.8771, 0.806], ["O", 0.9842, 0.5344, 0.9128], ["Be", 0.7737, 0.9847, 0.7293], ["Be", 0.7087, 0.3855, 0.9205], ["Be", 0.8888, 0.9807, 0.6757], ["Be", 0.5442, 0.8187, 0.7394], ["Be", 0.2525, 0.009, 0.6009], ["Be", 0.0659, 0.0785, 0.9317], ["O", 0.8247, 0.5708, 0.8462], ["Be", 0.4853, 0.0625, 0.8314], ["O", 0.1207, 0.1194, 0.9776], ["O", 0.625, 0.4584, 0.6946], ["Be", 0.7219, 0.4881, 0.5149], ["O", 0.7117, 0.9729, 0.7736], ["O", 0.9297, 0.0537, 0.6256], ["Be", 0.2193, 0.035, 0.7256], ["Be", 0.9301, 0.8793, 0.5328], ["Be", 0.6164, 0.065, 0.5519], ["O", 0.8756, 0.3589, 0.8048], ["O", 0.1529, 0.6605, 0.4759], ["O", 0.6682, 0.5869, 0.4842], ["Be", 0.432, 0.9119, 0.9471], ["Be", 0.192, 0.5816, 0.5887], ["Be", 0.9734, 0.6455, 0.7566], ["O", 0.268, 0.5333, 0.5465], ["O", 0.008, 0.5103, 0.7594], ["O", 0.1302, 0.0884, 0.6744], ["Be", 0.0403, 0.3551, 0.5966], ["O", 1.0, 0.2877, 0.6478], ["O", 0.4076, 0.4041, 0.9727], ["Be", 0.3733, 0.5822, 0.5765], ["O", 0.6431, 0.2633, 0.7417], ["O", 0.9297, 0.1142, 0.9281], ["Be", 0.5897, 0.0907, 0.9429], ["O", 0.014, 0.249, 0.7548], ["Be", 0.4598, 0.0542, 0.7242], ["Be", 0.1638, 0.6191, 0.5236], ["O", 0.8391, 0.7903, 0.5128], ["O", 0.1285, 0.1321, 0.4806], ["O", 0.0467, 0.9336, 0.9161], ["Be", 0.9866, 0.7365, 0.6852], ["O", 0.5062, 0.5889, 0.5788], ["O", 0.0704, 0.4984, 0.5174], ["Be", 0.2954, 0.0337, 0.8916], ["Be", 0.511, 0.515, 0.7096], ["O", 0.2961, 0.6294, 0.6148], ["Be", 0.9408, 0.3894, 0.7599], ["Be", 0.8251, 0.3133, 0.5522], ["O", 0.242, 0.3062, 0.6755], ["Be", 0.8064, 0.1663, 0.9261], ["O", 0.795, 0.4431, 0.9535], ["O", 0.8096, 0.4709, 0.6432], ["O", 0.3343, 0.712, 0.834], ["O", 0.9398, 0.7297, 0.7949], ["Be", 0.297, 0.7571, 0.7899], ["O", 0.1867, 0.5139, 0.949], ["Be", 0.1178, 0.9736, 0.8745], ["Be", 0.6675, 0.4058, 0.6493], ["Be", 0.6512, 0.8604, 0.6735], ["Be", 0.7024, 0.3804, 0.7271], ["O", 0.5906, 0.7693, 0.8959], ["O", 0.3158, 0.9805, 0.944], ["O", 0.717, 0.103, 0.9583], ["O", 0.6978, 0.7539, 0.5827], ["O", 0.7574, 0.9368, 0.6809], ["Be", 0.2171, 0.8046, 0.5925], ["Be", 0.6982, 0.2742, 0.8504], ["Be", 0.7968, 0.4512, 0.8259], ["O", 0.0062, 0.9789, 0.5152], ["O", 0.0269, 0.6778, 0.6419], ["O", 0.7195, 0.6225, 0.7711], ["O", 0.7792, 0.21, 0.5786], ["O", 0.9001, 0.7489, 0.8931], ["Be", 0.0853, 0.6002, 0.9377], ["O", 0.5448, 0.597, 0.8386], ["O", 0.0173, 0.3427, 0.9519], ["O", 0.5979, 0.3694, 0.6069], ["Be", 0.597, 0.4835, 0.8615], ["Be", 0.3531, 0.837, 0.7074], ["O", 0.3275, 0.4754, 0.8289], ["O", 0.141, 0.3084, 0.5654], ["O", 0.5631, 0.1346, 0.6001], ["Be", 0.3258, 0.1624, 0.7672], ["Be", 0.6622, 0.2447, 0.6077], ["O", 0.8807, 0.1145, 0.8037], ["O", 0.8621, 0.6554, 0.7054], ["Be", 0.2378, 0.214, 0.5662], ["O", 0.4645, 0.122, 0.7804], ["Be", 0.5601, 0.722, 0.94], ["Be", 0.6311, 0.639, 0.5755], ["O", 0.0809, 0.6921, 0.724], ["O", 0.1493, 0.9109, 0.617], ["O", 0.7283, 0.9931, 0.5739], ["Be", 0.5811, 0.1993, 0.7804], ["Be", 0.1267, 0.9405, 0.6699], ["Be", 0.1152, 0.0633, 0.525], ["Be", 0.9243, 0.0134, 0.8365], ["O", 0.216, 0.8999, 0.7072], ["Be", 0.5685, 0.4581, 0.5696], ["O", 0.5538, 0.7764, 0.7859], ["O", 0.915, 0.3981, 0.5725], ["Be", 0.8294, 0.7406, 0.5631], ["Be", 0.8098, 0.6756, 0.8096], ["O", 0.3459, 0.8754, 0.5863], ["Be", 0.3566, 0.5901, 0.7377], ["Be", 0.2715, 0.1656, 0.6715], ["O", 0.7299, 0.782, 0.8331], ["Be", 0.1169, 0.541, 0.7319], ["O", 0.189, 0.3446, 0.8883], ["Be", 0.9257, 0.4366, 0.9399], ["Be", 0.4267, 0.1703, 0.5987], ["Be", 0.5808, 0.6355, 0.7832], ["O", 0.4028, 0.1073, 0.8701], ["O", 0.2625, 0.2795, 0.7818], ["O", 0.508, 0.4188, 0.5208], ["Be", 0.9503, 0.2478, 0.8114], ["O", 0.8868, 0.0612, 0.7189], ["O", 0.567, 0.9069, 0.631], ["Be", 0.3972, 0.3381, 0.5276], ["O", 0.2837, 0.349, 0.4984], ["O", 0.451, 0.784, 0.9624], ["O", 0.5933, 0.4576, 0.9124], ["O", 0.6201, 0.6473, 0.9777], ["Be", 0.3051, 0.3871, 0.867], ["O", 0.6343, 0.7606, 0.7059], ["O", 0.0424, 0.9525, 0.8295], ["Be", 0.1125, 0.3426, 0.6735], ["O", 0.707, 0.5236, 0.5637], ["O", 0.8404, 0.9644, 0.8728], ["O", 0.3728, 0.2499, 0.5644], ["O", 0.9389, 0.8352, 0.5821], ["Be", 0.0485, 0.7919, 0.8199], ["O", 0.4567, 0.9161, 0.7251], ["O", 0.3316, 0.1153, 0.7154], ["Be", 0.7446, 0.0792, 0.804], ["Be", 0.9049, 0.6163, 0.8827], ["Be", 0.1714, 0.9595, 0.8069], ["Be", 0.8523, 0.3375, 0.6661], ["Be", 0.1259, 0.4022, 0.9262], ["Be", 0.4741, 0.4033, 0.9262], ["Be", 0.1364, 0.2144, 0.7858], ["O", 0.1971, 0.0694, 0.7755], ["Be", 0.0193, 0.1442, 0.6513], ["O", 0.0863, 0.4956, 0.6015], ["Be", 0.7372, 0.6867, 0.7273], ["Be", 0.3637, 0.6454, 0.6565], ["Be", 0.033, 0.7902, 0.9062], ["O", 0.0681, 0.7256, 0.9522], ["O", 0.9905, 0.8828, 0.6719], ["O", 0.2012, 0.0814, 0.5615], ["O", 0.9053, 0.619, 0.5722], ["Be", 0.4004, 0.5925, 0.8329], ["Be", 0.5727, 0.9042, 0.8872], ["O", 0.1746, 0.8249, 0.7879], ["Be", 0.9907, 0.5109, 0.5595]]}, "structure_after_r2scan": {"lattice_angstrom": [[11.336, 0.0, 0.0], [0.0, 11.336, 0.0], [0.0, 0.0, 30.514]], "sites_fractional": [["Ga", 0.013, 0.0171, 0.4548], ["Ga", 0.2283, 0.2327, 0.4567], ["Ga", 0.0456, 0.5341, 0.4569], ["Ga", 0.2573, 0.7656, 0.4567], ["Ga", 0.5209, 0.005, 0.4744], ["Ga", 0.7085, 0.2328, 0.4692], ["Ga", 0.5188, 0.4983, 0.4676], ["Ga", 0.7469, 0.7199, 0.4663], ["As", 0.1232, 0.374, 0.4125], ["As", 0.3821, 0.1153, 0.4222], ["As", 0.1243, 0.8789, 0.4118], ["As", 0.3845, 0.6207, 0.421], ["As", 0.6161, 0.365, 0.4162], ["As", 0.8606, 0.1308, 0.421], ["As", 0.6271, 0.8668, 0.4245], ["As", 0.8807, 0.6203, 0.417], ["Ga", 0.9912, 0.2479, 0.3709], ["Ga", 0.2553, 0.0032, 0.3706], ["Ga", 0.9984, 0.7495, 0.3696], ["Ga", 0.2563, 0.5015, 0.3713], ["Ga", 0.4928, 0.243, 0.371], ["Ga", 0.747, 0.9955, 0.3737], ["Ga", 0.5023, 0.7492, 0.3732], ["Ga", 0.7489, 0.4939, 0.3721], ["As", 0.125, 0.125, 0.3251], ["As", 0.375, 0.375, 0.3251], ["As", 0.125, 0.625, 0.3251], ["As", 0.375, 0.875, 0.3251], ["As", 0.625, 0.125, 0.3251], ["As", 0.875, 0.375, 0.3251], ["As", 0.625, 0.625, 0.3251], ["As", 0.875, 0.875, 0.3251], ["Ga", 0.0, 0.0, 0.2786], ["Ga", 0.25, 0.25, 0.2786], ["Ga", 0.0, 0.5, 0.2786], ["Ga", 0.25, 0.75, 0.2786], ["Ga", 0.5, 0.0, 0.2786], ["Ga", 0.75, 0.25, 0.2786], ["Ga", 0.5, 0.5, 0.2786], ["Ga", 0.75, 0.75, 0.2786], ["As", 0.125, 0.375, 0.2322], ["As", 0.375, 0.125, 0.2322], ["As", 0.125, 0.875, 0.2322], ["As", 0.375, 0.625, 0.2322], ["As", 0.625, 0.375, 0.2322], ["As", 0.875, 0.125, 0.2322], ["As", 0.625, 0.875, 0.2322], ["As", 0.875, 0.625, 0.2322], ["Ga", 0.0, 0.25, 0.1858], ["Ga", 0.25, 0.0, 0.1858], ["Ga", 0.0, 0.75, 0.1858], ["Ga", 0.25, 0.5, 0.1858], ["Ga", 0.5, 0.25, 0.1858], ["Ga", 0.75, 0.0, 0.1858], ["Ga", 0.5, 0.75, 0.1858], ["Ga", 0.75, 0.5, 0.1858], ["As", 0.125, 0.125, 0.1393], ["As", 0.375, 0.375, 0.1393], ["As", 0.125, 0.625, 0.1393], ["As", 0.375, 0.875, 0.1393], ["As", 0.625, 0.125, 0.1393], ["As", 0.875, 0.375, 0.1393], ["As", 0.625, 0.625, 0.1393], ["As", 0.875, 0.875, 0.1393], ["Ga", 0.001, 0.0029, 0.0924], ["Ga", 0.2498, 0.2499, 0.0943], ["Ga", 0.998, 0.5039, 0.0902], ["Ga", 0.2415, 0.755, 0.0926], ["Ga", 0.4975, 0.0045, 0.0931], ["Ga", 0.7477, 0.2545, 0.092], ["Ga", 0.4988, 0.4969, 0.0936], ["Ga", 0.7512, 0.7513, 0.093], ["As", 0.1326, 0.3749, 0.0473], ["As", 0.3676, 0.1251, 0.0454], ["As", 0.1203, 0.8796, 0.0438], ["As", 0.3632, 0.6183, 0.0506], ["As", 0.6216, 0.3787, 0.0442], ["As", 0.8785, 0.1339, 0.0473], ["As", 0.6305, 0.8862, 0.0487], ["As", 0.8702, 0.634, 0.0418], ["Ga", 0.022, 0.2384, 0.0007], ["Ga", 0.23, 0.0173, 0.996], ["Ga", 0.9684, 0.7896, 0.9955], ["Ga", 0.2689, 0.4828, 0.9979], ["Ga", 0.473, 0.2692, 0.0012], ["Ga", 0.7681, 0.9998, 0.001], ["Ga", 0.5079, 0.7369, 0.0166], ["Ga", 0.7163, 0.5335, 0.9979], ["Be", 0.2252, 0.7831, 0.8589], ["O", 0.2349, 0.9238, 0.8586], ["Be", 0.0623, 0.5432, 0.6464], ["Be", 0.2593, 0.4249, 0.6965], ["O", 0.5496, 0.9478, 0.8411], ["O", 0.5472, 0.0856, 0.6866], ["O", 0.7375, 0.2636, 0.8987], ["Be", 0.2644, 0.4029, 0.7881], ["Be", 0.8981, 0.9672, 0.9211], ["Be", 0.4252, 0.8268, 0.625], ["Be", 0.6302, 0.1888, 0.6961], ["Be", 0.9864, 0.9054, 0.6187], ["Be", 0.818, 0.4945, 0.5928], ["O", 0.8299, 0.3875, 0.7161], ["O", 0.5068, 0.9587, 0.5337], ["O", 0.3015, 0.7114, 0.7421], ["O", 0.6553, 0.3924, 0.8351], ["Be", 0.6556, 0.8693, 0.5909], ["O", 0.1497, 0.0985, 0.8938], ["O", 0.7638, 0.3488, 0.5079], ["O", 0.3314, 0.8548, 0.4958], ["Be", 0.3931, 0.8813, 0.5378], ["Be", 0.9983, 0.6975, 0.5933], ["O", 0.1048, 0.4672, 0.6843], ["Be", 0.5975, 0.7089, 0.8523], ["O", 0.379, 0.756, 0.6634], ["O", 0.1316, 0.6954, 0.5679], ["O", 0.8615, 0.8973, 0.9698], ["O", 0.3748, 0.5166, 0.688], ["O", 0.6449, 0.1632, 0.8225], ["O", 0.3975, 0.3349, 0.8913], ["O", 0.625, 0.1193, 0.5007], ["Be", 0.5497, 0.032, 0.6404], ["O", 0.0551, 0.2132, 0.8308], ["O", 0.4961, 0.1965, 0.9463], ["Be", 0.8043, 0.8218, 0.8693], ["O", 0.4746, 0.5528, 0.7566], ["Be", 0.1617, 0.7743, 0.738], ["O", 0.3234, 0.0952, 0.6287], ["Be", 0.8238, 0.5135, 0.6895], ["O", 0.7127, 0.25, 0.6602], ["Be", 0.8092, 0.0717, 0.593], ["O", 0.0986, 0.7407, 0.8667], ["O", 0.5344, 0.9685, 0.9301], ["Be", 0.1241, 0.2195, 0.8721], ["Be", 0.9212, 0.125, 0.754], ["Be", 0.4214, 0.206, 0.902], ["Be", 0.1837, 0.4029, 0.5305], ["O", 0.2381, 0.4831, 0.7469], ["Be", 0.6243, 0.8696, 0.8064], ["O", 0.9748, 0.5286, 0.9139], ["Be", 0.7583, 0.9733, 0.7291], ["Be", 0.6966, 0.3804, 0.9217], ["Be", 0.8754, 0.9658, 0.6762], ["Be", 0.5303, 0.805, 0.7397], ["Be", 0.2235, 0.0192, 0.6055], ["Be", 0.0535, 0.074, 0.9324], ["O", 0.8126, 0.561, 0.8476], ["Be", 0.4691, 0.0574, 0.8328], ["O", 0.1091, 0.1144, 0.9782], ["O", 0.6146, 0.4461, 0.6949], ["Be", 0.7151, 0.4773, 0.5144], ["O", 0.6962, 0.9641, 0.7735], ["O", 0.9191, 0.041, 0.626], ["Be", 0.2041, 0.0253, 0.7248], ["Be", 0.9243, 0.8677, 0.5323], ["Be", 0.6084, 0.0514, 0.5514], ["O", 0.8599, 0.3494, 0.8048], ["O", 0.1445, 0.6585, 0.4765], ["O", 0.6616, 0.5793, 0.485], ["Be", 0.4213, 0.9108, 0.9482], ["Be", 0.1854, 0.5667, 0.5885], ["Be", 0.97, 0.6335, 0.7615], ["O", 0.2609, 0.5263, 0.5449], ["O", 0.9967, 0.4986, 0.761], ["O", 0.119, 0.0746, 0.6748], ["Be", 0.0328, 0.3454, 0.5952], ["O", 0.9901, 0.2742, 0.6482], ["O", 0.3995, 0.4017, 0.9753], ["Be", 0.366, 0.5661, 0.577], ["O", 0.6299, 0.2495, 0.7414], ["O", 0.9177, 0.1086, 0.9284], ["Be", 0.5785, 0.0883, 0.9441], ["O", 0.9982, 0.2381, 0.7547], ["Be", 0.4459, 0.0375, 0.7197], ["Be", 0.157, 0.6125, 0.5236], ["O", 0.8326, 0.7798, 0.5129], ["O", 0.1229, 0.1232, 0.4805], ["O", 0.034, 0.9272, 0.9167], ["Be", 0.9709, 0.7212, 0.6855], ["O", 0.4988, 0.576, 0.579], ["O", 0.0631, 0.4924, 0.5168], ["Be", 0.282, 0.0294, 0.8923], ["Be", 0.5013, 0.5014, 0.7116], ["O", 0.2892, 0.5929, 0.6173], ["Be", 0.9259, 0.3796, 0.7598], ["Be", 0.8162, 0.301, 0.5518], ["O", 0.2304, 0.2954, 0.6773], ["Be", 0.7952, 0.1629, 0.9269], ["O", 0.783, 0.4396, 0.9543], ["O", 0.7985, 0.4556, 0.6425], ["O", 0.3203, 0.7041, 0.8351], ["O", 0.9286, 0.7185, 0.7974], ["Be", 0.2827, 0.7477, 0.7907], ["O", 0.177, 0.5089, 0.9493], ["Be", 0.105, 0.9674, 0.875], ["Be", 0.6558, 0.3929, 0.6492], ["Be", 0.6387, 0.8429, 0.6731], ["Be", 0.6913, 0.3662, 0.7271], ["O", 0.5708, 0.765, 0.896], ["O", 0.3051, 0.9786, 0.9444], ["O", 0.7058, 0.1021, 0.9598], ["O", 0.6904, 0.7405, 0.5819], ["O", 0.7446, 0.9203, 0.6813], ["Be", 0.2098, 0.8003, 0.5899], ["Be", 0.6862, 0.2673, 0.8509], ["Be", 0.782, 0.443, 0.8262], ["O", 0.9997, 0.9682, 0.5146], ["O", 0.018, 0.6657, 0.6425], ["O", 0.7086, 0.6125, 0.7719], ["O", 0.77, 0.1979, 0.5788], ["O", 0.8867, 0.7412, 0.8945], ["Be", 0.0762, 0.5961, 0.9383], ["O", 0.5296, 0.5888, 0.8401], ["O", 0.0047, 0.3389, 0.9533], ["O", 0.5872, 0.3556, 0.6068], ["Be", 0.5823, 0.4755, 0.8626], ["Be", 0.339, 0.8213, 0.707], ["O", 0.3123, 0.467, 0.8297], ["O", 0.1345, 0.303, 0.5641], ["O", 0.5526, 0.1206, 0.5999], ["Be", 0.3163, 0.1544, 0.7678], ["Be", 0.6521, 0.2313, 0.6076], ["O", 0.8664, 0.1039, 0.8032], ["O", 0.844, 0.644, 0.7023], ["Be", 0.2291, 0.2083, 0.5642], ["O", 0.449, 0.1182, 0.7835], ["Be", 0.5455, 0.7197, 0.9409], ["Be", 0.6233, 0.6255, 0.5748], ["O", 0.0659, 0.6805, 0.7255], ["O", 0.1431, 0.9034, 0.6169], ["O", 0.7189, 0.9805, 0.575], ["Be", 0.5674, 0.1902, 0.7814], ["Be", 0.1147, 0.9253, 0.6703], ["Be", 0.1065, 0.054, 0.5242], ["Be", 0.9102, 0.0053, 0.8369], ["O", 0.2036, 0.8869, 0.7076], ["Be", 0.5605, 0.4447, 0.5693], ["O", 0.541, 0.7662, 0.7867], ["O", 0.9071, 0.3857, 0.5719], ["Be", 0.8213, 0.7283, 0.5622], ["Be", 0.7959, 0.6661, 0.8111], ["O", 0.3452, 0.8379, 0.5835], ["Be", 0.3452, 0.5774, 0.7393], ["Be", 0.2636, 0.1587, 0.6724], ["O", 0.7155, 0.7731, 0.8345], ["Be", 0.1037, 0.5281, 0.7322], ["O", 0.1703, 0.3392, 0.8883], ["Be", 0.9134, 0.4325, 0.9411], ["Be", 0.417, 0.1588, 0.5982], ["Be", 0.5695, 0.6247, 0.7841], ["O", 0.3896, 0.1034, 0.8719], ["O", 0.2481, 0.269, 0.7822], ["O", 0.5017, 0.4075, 0.5205], ["Be", 0.9361, 0.2386, 0.8103], ["O", 0.8717, 0.05, 0.7183], ["O", 0.5559, 0.8893, 0.6305], ["Be", 0.3915, 0.3261, 0.5262], ["O", 0.2773, 0.3405, 0.4979], ["O", 0.4389, 0.7834, 0.9643], ["O", 0.5803, 0.45, 0.9135], ["O", 0.6094, 0.6468, 0.9785], ["Be", 0.2881, 0.382, 0.8686], ["O", 0.6189, 0.7452, 0.7062], ["O", 0.0283, 0.944, 0.8303], ["Be", 0.1, 0.3307, 0.6745], ["O", 0.6989, 0.5099, 0.5636], ["O", 0.8264, 0.9565, 0.8734], ["O", 0.3653, 0.2369, 0.5629], ["O", 0.9326, 0.8235, 0.5819], ["Be", 0.0355, 0.7836, 0.8219], ["O", 0.443, 0.9016, 0.7243], ["O", 0.3207, 0.1033, 0.7159], ["Be", 0.7304, 0.0697, 0.8043], ["Be", 0.8931, 0.6083, 0.8836], ["Be", 0.1546, 0.9512, 0.8062], ["Be", 0.8407, 0.3242, 0.6659], ["Be", 0.1104, 0.3997, 0.9264], ["Be", 0.4604, 0.3996, 0.9282], ["Be", 0.1222, 0.202, 0.7857], ["O", 0.1783, 0.0594, 0.7744], ["Be", 0.007, 0.1315, 0.6522], ["O", 0.0765, 0.4846, 0.6013], ["Be", 0.7245, 0.6733, 0.7271], ["Be", 0.3538, 0.6249, 0.6575], ["Be", 0.02, 0.7838, 0.9072], ["O", 0.0581, 0.7211, 0.9532], ["O", 0.9792, 0.8697, 0.6717], ["O", 0.1842, 0.0778, 0.5629], ["O", 0.8972, 0.6074, 0.5721], ["Be", 0.3856, 0.5839, 0.8342], ["Be", 0.5584, 0.9006, 0.8876], ["O", 0.1604, 0.8157, 0.7883], ["Be", 0.9821, 0.5004, 0.5585]]}, "definitions": "The barrier for holes is the channel's valence edge less the insulator's, and that for electrons is the insulator's conduction edge less the channel's. By our own rule, the glass's valence edge passes over one filled level for every 20 anions, which in oxides usually puts it 0.2 to 0.7 eV under the highest, and with nitrogen can put it further. Its conduction edge passes over up to as many empty levels that are spread over fewer than ten atoms.", "run_times": ["r²SCAN and HSE06 on the channel's crystal in our DFT code (8 atoms): 46 s on 16 vCPUs (Intel Xeon).", "melt, quench and vibrations of the glass with PET-MAD, 6 runs (152 atoms): 3,662 to 5,825 s each on 4 vCPUs (AMD EPYC).", "r²SCAN relaxation of the glass in our DFT code, 6 runs (152 atoms): 61 to 230 s each on 16 vCPUs (AMD EPYC, Intel Xeon).", "levels of the glass in our DFT code, once with HSE06 and twice with dielectric-dependent PBE0, 6 runs (152 atoms): 126 to 235 s each on 16 vCPUs (AMD EPYC, Intel Xeon).", "melt and quench of the insulator on the channel with PET-MAD, 10 runs (292 atoms): 819 to 1,853 s each on 16 vCPUs (AMD EPYC, Intel Xeon).", "r²SCAN relaxation of the stack in our DFT code, 10 runs (292 atoms): 144 to 380 s each on 16 vCPUs (AMD EPYC)."]}